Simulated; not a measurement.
{"fragment": "SiBr4", "formula": "SiBr4", "face": "TaSi₂(10-12)", "about": "Part of a network of reactions for the thermal atomic layer deposition of TaSi2 on itself. The slab was cut from the crystal at rev-vdW-DF2's lattice (a = 4.800, c = 6.586 Å), and is 7.6 Å thick, with its lowest 52% of atoms held and Si outermost. In rev-vdW-DF2 it had the lowest surface energy of 24 endings of 6 low-index faces that aren't polar, each in its smallest cell, at chemical potentials midway between those of the film's equilibria with its two neighbouring solids. In rev-vdW-DF2's tests of this slab with Cl, CO and an adatom, a finer k-mesh than the energies' moved an energy of adsorption by up to 0.009 eV (0.6%), a wider cell (where the site was the same) by 0.01 eV (0.7%), and more held layers by 0.06 eV (3.8%), where the percentages are of those energies' mean size.", "method": "Plane-wave PAW DFT. rev-vdW-DF2 made the structures and vibrations, from starts that learned potentials proposed, and r²SCAN+rVV10, optB88-vdW and RPBE are single points on those structures. optB88-vdW is close kin to rev-vdW-DF2, so their agreement shows little, and RPBE has no dispersion, so it binds large fragments too weakly. A star marks what is adsorbed. Each fragment is alone in its cell on a clean face, where a film that grows is crowded and rough. Energies are electronic, with no zero-point energy unless they say so. The slab is Ta27Si60, with its lowest 45 atoms held, in a cell of 1.53 nm² by 27.5 Å, with a dipole correction. Its k-mesh is 2×2 shifted for structures and 3×3 shifted for energies, which are extrapolated from a Gaussian smearing of 0.2 eV. Each energy had a search for lower electronic states. rev-vdW-DF2's also tested for a magnet, and the other methods have spin only where it found one. Free molecules and solids were relaxed in rev-vdW-DF2 too, in cells and meshes of their own, and each method has one cutoff for them and the slab. Atoms count as bonded within 1.22 times the sum of their covalent radii plus 0.1 Å, and hollows of different stacking aren't told apart. Wavenumbers are with the slab held still, so by the reduced mass the stretch of a bond to one of its atoms is too low, by up to about half where that atom is much the lighter.", "search": "The learned potential PET-MAD relaxed 112 starts, which were made by bringing the free molecule down onto the face, so a form that lies behind a barrier isn't among them. It then tried 96 changes to the lowest. Another learned potential relaxed 144 more starts. DFT relaxed 5 of the proposed structures.", "known_errors": ["Against 9 binding energies of H, O and small molecules on Ru, Rh and Ir, derived from measurements, the mean absolute error was 0.33 eV (29% of the mean size) in rev-vdW-DF2, 0.49 (43%) in r²SCAN+rVV10, 0.33 (29%) in optB88-vdW and 0.29 (25%) in RPBE. In rev-vdW-DF2, all of them were too strong. RPBE's error is mostly that of NH₃ and two alkanes, which it binds too weakly or not at all. In rev-vdW-DF2, 7 differences between them of over 0.2 eV (0.61 on average) were 25% off, and 100% had the right sign. So rev-vdW-DF2 missed our pass mark (0.2 eV and 25%, with differences under 50% off and 85% right in sign). Trends between faces are barely tested. No measured case had a halogen, a precursor or a large ligand, or was on Mo or a compound.", "A random 75 early fragments were searched again, about three times as hard and from another seed. In rev-vdW-DF2 that found a state over 0.1 eV lower (3% of a mean formation energy) in 6 of them, by at most 0.8 eV. The larger ones among them had had about 50 to 65 starts on PET-MAD, where later ones have 112."], "adsorption_energy_eV": {"reaction": "SiBr4(g) → SiBr4*", "rev-vdW-DF2": -0.52, "r²SCAN+rVV10": -0.53, "optB88-vdW": -0.64, "RPBE": 0.27, "range": "0.91 eV, 186% of their mean size (0.12 eV without RPBE)", "signs": "differ, but only by RPBE's"}, "formation_energy_eV": {"reaction": "4 HBr(g) + SiH4(g) → SiBr4* + 4 H2(g)", "rev-vdW-DF2": -3.51, "r²SCAN+rVV10": -3.66, "optB88-vdW": -3.73, "RPBE": -2.36, "range": "1.37 eV, 41% of their mean size (0.22 eV without RPBE)", "signs": "agree"}, "desorption": {"about": "Whole, by detailed balance with an ideal gas, assuming that every collision sticks with no barrier, on 15 sites a nm². It may react sooner. The adsorbate's atoms vibrate harmonically on a rigid slab, with imaginary modes and those under 50 cm⁻¹ raised to that, which understates the entropy of what is loosely bound.", "°C": [200, 300, 400], "rev-vdW-DF2_zero_point_change_on_adsorbing_eV": 0.02, "free_energy_of_adsorption_at_10_Pa_eV": {"rev-vdW-DF2": [0.76, 1.01, 1.26], "r²SCAN+rVV10": [0.75, 1.0, 1.25], "optB88-vdW": [0.64, 0.89, 1.14]}, "log10_rate_constant_per_s": {"rev-vdW-DF2": [11.7, 12.5, 13.0], "r²SCAN+rVV10": [11.6, 12.4, 12.9], "optB88-vdW": [10.4, 11.4, 12.1], "range": [1.3, 1.1, 0.9]}, "unbound_at_this_structure_or_too_weakly_bound_for_a_rate_in": ["RPBE"]}, "in_rev-vdW-DF2": {"bonded": "no bond to the slab", "bonds_to_the_slab_Å": "none, and the nearest contact is 3.63 Å", "own_bonds_Å": {"Br1–Si2": 2.21, "Si2–Br3": 2.22, "Si2–Br4": 2.21, "Si2–Br5": 2.21}, "bader_charge_e": -0.04, "bader_charges_e": {"Br1": -0.62, "Si2": 2.48, "Br3": -0.63, "Br4": -0.63, "Br5": -0.64}, "work_function_eV": {"clean": 4.94, "with_it": 4.82}, "largest_move_of_a_slab_atom_Å": 0.02, "wavenumbers_cm-1": "7 10 14 20 23 27 82 83 125 125 127 229 452 458 473", "poses_and_their_eV_above_it_on_the_structures_mesh": [["no bond to the slab", 0.0], ["no bond to the slab", 0.02]], "structure_Å": "Br1 0.00 0.00 5.88; Si2 -0.08 0.18 3.68; Br3 1.69 1.33 2.98; Br4 -1.92 1.24 3.07; Br5 -0.04 -1.83 2.75"}, "run_times": ["a search for a fragment's poses with the learned potential PET-MAD (92 atoms): 799 s on 16 vCPUs (AMD EPYC).", "relaxations with a learned potential, and not DFT (92 atoms): 12 s on one shared H100.", "rev-vdW-DF2 relaxation of a slab, 6 runs (87 to 92 atoms): 36 to 355 s each on 16 vCPUs (AMD EPYC).", "rev-vdW-DF2 single point on a slab, with a search for lower electronic states, 3 runs (87 to 92 atoms): 43 to 580 s each on 16 vCPUs (AMD EPYC).", "r²SCAN+rVV10 single point on a slab, with a search for lower electronic states, 2 runs (87 to 92 atoms): 309 to 354 s each on 16 vCPUs (AMD EPYC).", "optB88-vdW single point on a slab, with a search for lower electronic states, 2 runs (87 to 92 atoms): 106 to 133 s each on 16 vCPUs (AMD EPYC).", "RPBE single point on a slab, with a search for lower electronic states, 2 runs (87 to 92 atoms): 67 to 82 s each on 16 vCPUs (AMD EPYC).", "rev-vdW-DF2 force constants of an adsorbate by finite differences in the DFT code (92 atoms): 831 s on 16 vCPUs (AMD EPYC)."]}